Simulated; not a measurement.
{"formula": "Cs4SnSiSe6", "space_group": "Cm", "property": "orbital make-up of the electronic states", "method": {"name": "r²SCAN+rVV10, with Löwdin's projections of the states", "program": "our DFT code", "known_error": "In our tests on 61 crystals, our DFT code and VASP agreed within 0.05 eV on a centre and 1 point on a share nine times in ten, but another choice of orbitals often changes a share by 10 to 60% of itself, and typically moves a centre by 0.1 eV, or by 0.3 for an early metal's d and 0.7 for a metal's p."}, "notes": ["Our DFT code projects the states on free atoms' orbitals, made orthogonal by Löwdin's method, and our own script averages over energy, so counts and shares are approximate.", "A shell's centre is the mean energy of the middle 80% of its filled states, over all its element's atoms, and its marks are the means around their 10% and 90% points. Its count includes its share of the bonds, so a formally empty shell has one too.", "Energies are from the valence-band top, and states are counted down to −17 eV. A shell may have gaps between its marks, so its centre is a mean and needn't be a level. Weight in a distant band can pull a mark far out, and the centre too.", "The shares of the highest filled and the lowest empty state are means over any states that are degenerate with them. Those within 0.3 eV can differ, since a flatter band nearby can outweigh that state.", "The rest of the states lies in shells that aren't named, such as most elements' outer s, or in no orbital, as between the atoms. Most metals' empty p shells aren't projected on, so their neighbours' counts and shares take in part of that weight.", "The empty d shell of Cs isn't projected on, so the other atoms' shares take in part of that weight.", "These states are calculated without spin–orbit coupling, which would split Cs 5p, Se 4p and Sn 5p.", "The remaining notes are on the crystal's structure and ground state.", "The gap in r²SCAN+rVV10 is typically 20 to 30% too narrow, by our tests."], "structure": {"cell": {"a": 14.231, "b": 7.406, "c": 10.339, "beta": 123.69}, "sites": [["Cs", "2a", 0, 0, 0], ["Cs", "2a", 0.1706, 0, 0.7276], ["Cs", "2a", 0.3831, 0, 0.54], ["Cs", "2a", 0.7785, 0, 0.1823], ["Sn", "2a", 0.6964, 0, 0.5479], ["Si", "2a", 0.4622, 0, 0.1805], ["Se", "2a", 0.29, 0, 0.1349], ["Se", "2a", 0.4728, 0, 0.974], ["Se", "2a", 0.6881, 0, 0.7797], ["Se", "2a", 0.885, 0, 0.5901], ["Se", "4b", 0.0663, 0.2552, 0.3476]], "relaxed_in": "r²SCAN+rVV10", "starting_structure": "a calculated one from the Open Quantum Materials Database"}, "values": {"filled_shells": {"Cs 5p": {"electrons_per_atom": 6.0, "centre_eV": -7.76, "lower_mark_eV": -8.0, "upper_mark_eV": -7.6}, "Sn 5s": {"electrons_per_atom": 1.2, "centre_eV": -7.69, "lower_mark_eV": -13.0, "upper_mark_eV": -5.8}, "Sn 5p": {"electrons_per_atom": 2.1, "centre_eV": null, "lower_mark_eV": null, "upper_mark_eV": -2.0}, "Si 3p": {"electrons_per_atom": 2.3, "centre_eV": null, "lower_mark_eV": null, "upper_mark_eV": -2.2}, "Se 4p": {"electrons_per_atom": 4.8, "centre_eV": -1.37, "lower_mark_eV": -4.4, "upper_mark_eV": -0.2}}, "shares_within_0.3_eV_of_the_valence_band_top_percent": {"Se 4p": 96, "the rest": 3}, "shares_within_0.3_eV_of_the_conduction_band_bottom_percent": {"Se 4p": 50, "Sn 5s": 29, "Si 3p": 3, "Sn 5p": 1, "the rest": 16}, "shares_of_the_highest_filled_state_percent": {"Se 4p": 98, "the rest": 2}, "shares_of_the_lowest_empty_state_percent": {"Se 4p": 43, "Sn 5s": 25, "Si 3p": 2, "Sn 5p": 1, "the rest": 29}}, "ground_state": {"method": "r²SCAN+rVV10", "program": "our DFT code", "energy_above_hull_meV_per_atom": 4, "magnetic_order": "none"}, "notes_on_the_results": {"notes": ["Part of Sn 5p lies far down, among the s bands, which pull its lower mark down to −12.1 eV, and can pull its centre too, which comes out at −4.71 eV, so neither is given as a value.", "Part of Si 3p lies far down, among the s bands, which pull its lower mark down to −12.2 eV, and can pull its centre too, which comes out at −5.37 eV, so neither is given as a value.", "The highest energy at which Cs 5p holds most of the states is −7.53 eV, and the next band begins 0.95 eV above that.", "The remaining notes are on the crystal's structure and ground state.", "The crystal's relaxation began in space group P1 with 12 atoms in the primitive cell, and ended within 0.03 Å of the higher symmetry of space group Cm."]}, "run_times": {"this_property": ["Our DFT code, r²SCAN+rVV10 single point with density of states (12 atoms, 60 k-points, 560-point k-mesh for the density of states): 3.9 min on 16 vCPUs (Intel Xeon)."]}}